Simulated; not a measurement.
{"formula": "Be2C", "space_group": "Fm-3m", "property": "refractive index and optical absorption", "method": {"name": "r²SCAN by independent particles, moved to HSE06's gap, without excitons, local fields, phonons or spin–orbit coupling", "program": "dft", "known_error": "In our tests on 54 crystals with direct gaps over 1.2 eV, it missed the refractive index measured below the gap by 3% on average, while Abbe numbers were about a quarter too high, and absorption near the edge was often only half the measured."}, "notes": ["The onsets share the error of HSE06's gap. In our tests on 150 semiconductors to which it gave 1 to 4 eV, HSE06 missed the measured gap by 0.3 eV on average, and was up to about 1 eV too narrow in ionic ones.", "The remaining notes are on the crystal's structure and ground state.", "The gap in r²SCAN is typically 20 to 30% too narrow, by our tests."], "caution": "Some of these results are doubtful; see the notes after them.", "values": {"refractive_index_at_long_wavelengths": 2.51, "electronic_permittivity": 6.29, "refractive_index_at_589_nm": 2.57, "abbe_number": null, "onset_of_direct_absorption_at_1_per_μm_eV": 5.14, "onset_above_band_gap_eV": 3.23, "onset_of_direct_absorption_at_10_per_μm_eV": 5.3, "direct_absorption_at_589_nm_per_μm": 0, "efficiency_of_an_ideal_solar_cell_0.5_μm_thick_by_direct_absorption_percent": 0.0}, "measured": ["Measured: refractive index 2.635."], "structure": {"cell": {"a": 4.321}, "sites": [["Be", "8c", 0.25, 0.25, 0.25], ["C", "4a", 0, 0, 0]], "relaxed_in": "r²SCAN", "starting_structure": "a measured one from the Crystallography Open Database"}, "ground_state": {"method": "r²SCAN", "program": "dft", "energy_above_hull_meV_per_atom": 0, "magnetic_order": "none"}, "notes_on_the_results": {"notes": ["Every transition is moved up by 0.50 eV, which makes the least direct gap 5.14 eV, as in HSE06. The band gap in HSE06 is 1.91 eV, and without phonons nothing is absorbed between the two.", "The transition across r²SCAN's least direct gap, at Γ, is allowed: its Kane energy 2|p|²/m is 14.55 eV, as a mean over polarisations. Several states lie at each end, and the Kane energy is summed over those at one end.", "Up to 12 eV, the mean ε₂, smoothed, has a peak of 33 at 8.5 eV.", "The index rises by 0.0472 from 656 to 486 nm, for an Abbe number of 33.4, which doesn't count, since with phonons the crystal would absorb some of that light across its indirect gap.", "Sunlight (AM1.5G) offers 16.7 mA/cm² above the band gap of 1.91 eV, of which a film 500 nm thick on a mirror, with no reflection at its front, absorbs 0.0 by direct transitions. With only the radiative loss of a perfect absorber with that gap, a film's efficiency would be 0.0%. With so indirect a gap a real film also absorbs with a phonon's help, as silicon does, and could be far more efficient."]}, "run_times": {"this_property": ["HSE06 single point with band energies (3 atoms, 432 k-points, bands at 1 k-point): 5 s on 16 vCPUs (AMD EPYC).", "r²SCAN single point with independent-particle optics, 2 runs (3 atoms, 9×9×9 k-mesh): 2 s (1 k-point for the optics, 6 empty bands) and 4 s (7 empty bands) on 4 vCPUs (Intel Xeon).", "Together these used 1.7 vCPU-minutes."]}}